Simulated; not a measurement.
{"formula": "V2CoNi", "space_group": "P4/mmm", "property": "plasma frequency and Fermi velocity", "method": {"name": "r²SCAN", "program": "The DFT code and BoltzTraP2 26.3.1", "known_error": "In our tests on 28 metals, its plasma frequencies missed the measured ones by 13% in the median and were mostly too high, most of all in the magnets Fe and FeSn, at 1.7 and 2.6 times the measured."}, "notes": ["BoltzTraP2 interpolated the bands from 500 irreducible k-points. The sums over the Fermi surface are at 300 K, without spin–orbit coupling. The plasma frequency is Drude's, unscreened. All electrons are taken to have one mean free path λ, which isn't calculated. Correlations that make electrons heavier are left out.", "These are the figures of the magnetic order that is given, and can change much with that order.", "The remaining notes are on the crystal's structure and ground state.", "r²SCAN puts the magnetic metals Cr, Fe and Co too low in energy beside many of their compounds, so one that has been made can seem unstable, most of all where that element is among its competing phases.", "r²SCAN can give a metal moments that are too large, or that the real one lacks, and can choose the wrong order."], "structure": {"cell": {"a": 3.6, "c": 3.58}, "sites": [["V", "2e", 0, 0.5, 0.5], ["Co", "1a", 0, 0, 0], ["Ni", "1c", 0.5, 0.5, 0]], "relaxed_in": "r²SCAN", "starting_structure": "a calculated one from the Alexandria database"}, "values": {"plasma_frequency_eV": 5.32, "rms_fermi_velocity_1e5_m_per_s": 3.82, "resistivity_times_mean_free_path_1e-16_ohm_m2": 6.96, "lowest_plasma_frequency_eV": 4.71, "highest_plasma_frequency_eV": 5.6, "resistivity_times_mean_free_path_along_best_axis_1e-16_ohm_m2": 6.08, "resistivity_times_mean_free_path_along_worst_axis_1e-16_ohm_m2": 9.79}, "ground_state": {"method": "r²SCAN", "program": "dft", "energy_above_hull_meV_per_atom": 63, "magnetic_order": "antiferromagnetic"}, "notes_on_the_results": {"notes": ["The plasma frequency is 5.60 eV in the ab plane and 4.71 along c, with a root mean square of 5.32. On their own k-mesh, these sums have 0.86 states per eV and atom at the Fermi level.", "The resistivity times λ is 6.08 × 10⁻¹⁶ Ω m² in the ab plane and 9.79 along c, with a harmonic mean of 6.96."]}, "run_times": {"this_property": ["r²SCAN single point with band energies, 5 runs (8 atoms, 2,352 k-points, spin-polarised): from 22 s (bands at 90 k-points) to 33 s (bands at 320 k-points) on 16 vCPUs (AMD EPYC), summing to 2.4 min.", "BoltzTraP2, band interpolation and Boltzmann transport, 3 runs (8 atoms, 16 bands): from 11 s (90 irreducible k-points) to 16 s (500 irreducible k-points) on 4 vCPUs (AMD EPYC), summing to 38 s.", "Together these used 41 vCPU-minutes."]}}